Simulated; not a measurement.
{"formula": "Ru2AuZn9", "space_group": "P4/mmm", "property": "relaxed structure and formation energy", "method": {"name": "r²SCAN", "program": "dft", "known_error": "On alloys and other crystals with few anions or none in our tests, it missed measured formation enthalpies by 0.05 eV per atom and volumes by 1.5% on average. Its competing phases and elements may have used any of our builds. Put on one zero, their energies agreed within 0.13 meV per atom in nine of ten, but about one magnetic run in fifty ended in another state."}, "notes": ["A learned potential took the relaxation's first steps, and DFT finished it. No distortion of lower symmetry was looked for, except any that an order of spins or orbitals brings, so the crystal may be unstable against one.", "The values with spin–orbit coupling rest on a further run, with no atom moved. All the others leave it out.", "The hull is built from a list of measured and predicted phases of these elements, in the same method. Most of those were relaxed by a learned potential and then loosely by DFT, which in a few left the potential's cell as it was.", "In our tests the cohesive energies of 22 transition metals missed by 0.4 eV per atom on average, and a compound carries its elements' errors in proportion.", "The states at the Fermi level are averaged over about 0.1 eV.", "A label such as Zn1 counts that element's sites, in the structure's order.", "The formation energy is relative to hcp Ru, fcc Au and hcp Zn.", "Our list of phases has no other structure of this formula, so none was compared."], "values": {"formation_energy_eV_per_atom": -0.148, "energy_above_hull_meV_per_atom": 30, "cohesive_energy_eV_per_atom": 2.59, "band_gap_eV": 0.0, "states_at_fermi_level_per_eV_per_atom": 0.34, "unenhanced_sommerfeld_coefficient_mJ_per_K2_per_mol_of_atoms": 0.8, "density_g_per_cm3": 9.82, "volume_Å3_per_atom": 13.91, "magnetic_order": "none", "formation_energy_with_spin_orbit_eV_per_atom": -0.15, "band_gap_with_spin_orbit_eV": 0.0, "states_at_fermi_level_with_spin_orbit_per_eV_per_atom": 0.35, "dimensions_of_bonding": 3, "is_polar": false, "nearest_neighbours_Å": {"Ru–Zn": 2.6, "Zn–Zn": 2.62, "Au–Zn": 2.68}, "neighbours": {"Ru": "12 Zn (4 at 2.60, 4 at 2.68 and 4 at 2.73 Å) [cuboctahedron]", "Au": "12 Zn (4 at 2.68 and 8 at 2.81 Å) [cuboctahedron]", "Zn1": "4 Au at 2.68 Å and 8 Zn at 2.81 Å [cuboctahedron]", "Zn2": "4 Ru at 2.60 Å and 8 Zn (4 at 2.68 and 4 at 2.71 Å) [cuboctahedron]", "Zn3": "8 Zn (4 at 2.62 and 4 at 2.71 Å) and 4 Ru at 2.68 Å [cuboctahedron]", "Zn4": "8 Zn (2 at 2.62, 4 at 2.68 and 2 at 2.81 Å), 2 Ru at 2.73 Å and 2 Au at 2.81 Å [cuboctahedron]"}, "shortest_distances_of_other_pairs_Å": {"Ru–Ru": 3.57, "Au–Au": 3.79}, "lowest_mixture_of_other_formulas": [{"formula": "RuZn3", "space_group": "I4/mmm", "share_of_atoms": 0.5, "formation_energy_eV_per_atom": -0.175, "structure_is_from": "the Materials Project"}, {"formula": "RuZn6", "space_group": "Fm-3m", "share_of_atoms": 0.292, "formation_energy_eV_per_atom": -0.162, "structure_is_from": "OQMD"}, {"formula": "Au2Zn3", "space_group": "Cmcm", "share_of_atoms": 0.208, "formation_energy_eV_per_atom": -0.211, "structure_is_from": "Alexandria"}], "energy_above_that_mixture_meV_per_atom": 30}, "structure": {"cell": {"a": 3.788, "c": 11.632}, "sites": [["Ru", "2g", 0, 0, 0.3467], ["Au", "1a", 0, 0, 0], ["Zn", "1c", 0.5, 0.5, 0], ["Zn", "2e", 0, 0.5, 0.5], ["Zn", "2h", 0.5, 0.5, 0.3338], ["Zn", "4i", 0, 0.5, 0.1779]], "relaxed_in": "r²SCAN", "before_relaxation": {"source": "a calculated one from the Alexandria database", "space_group": "P4/mmm", "cell": {"a": 3.84, "c": 11.769}, "sites": [["Ru", "2g", 0, 0, 0.3457], ["Au", "1a", 0, 0, 0], ["Zn", "1c", 0.5, 0.5, 0], ["Zn", "2e", 0, 0.5, 0.5], ["Zn", "2h", 0.5, 0.5, 0.334], ["Zn", "4i", 0, 0.5, 0.1774]]}}, "notes_on_the_results": {"notes": ["No lower state came from starting with parallel or opposed spins."]}, "run_times": {"relaxation_and_ground_state": ["The learned potential PET-MAD, first guess at the structure, which DFT may not use (12 atoms): 13 s on 4 vCPUs (AMD EPYC).", "r²SCAN single point, 10 runs (12 atoms): from 9 s (200 k-points, light settings) to 33 s (243 k-points, spin-polarised, light settings) on 4 vCPUs (AMD EPYC), summing to 2.5 min.", "r²SCAN single point, 4 runs (24 atoms, spin-polarised, light settings): from 13 s (100 k-points) to 21 s (128 k-points) on 16 vCPUs (AMD EPYC), summing to 70 s.", "r²SCAN relaxation, 2 runs (12 atoms, 5 steps): 10 s (256 k-points) and 11 s (486 k-points) on 16 vCPUs (AMD EPYC).", "r²SCAN single point with band energies (12 atoms, 256 k-points, bands at 126 k-points): 13 s on 16 vCPUs (AMD EPYC).", "r²SCAN single point with density of states (12 atoms, 128 k-points, 1,024-point k-mesh for the density of states): 21 s on 4 vCPUs (AMD EPYC).", "r²SCAN+SOC single point with density of states (12 atoms, 128 k-points, 1,024-point k-mesh for the density of states): 36 s on 16 vCPUs (AMD EPYC).", "Together these used 50 vCPU-minutes."]}}